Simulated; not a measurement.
{"formula": "ThMn2Si2", "space_group": "I4/mmm", "property": "plasma frequency and Fermi velocity", "method": {"name": "r²SCAN", "program": "The DFT code and BoltzTraP2 26.3.1", "known_error": "In our tests on 28 metals, its plasma frequencies missed the measured ones by 13% in the median and were mostly too high, most of all in the magnets Fe and FeSn, at 1.7 and 2.6 times the measured."}, "notes": ["BoltzTraP2 interpolated the bands from 126 irreducible k-points. The sums over the Fermi surface are at 300 K, without spin–orbit coupling. The plasma frequency is Drude's, unscreened. All electrons are taken to have one mean free path λ, which isn't calculated. Correlations that make electrons heavier are left out.", "These are the figures of the magnetic order that is given, and can change much with that order.", "The remaining notes are on the crystal's structure and ground state.", "r²SCAN can give a metal moments that are too large, or that the real one lacks, and can choose the wrong order.", "r²SCAN's large moments on Mn made several metals' volumes over 5% too large in our tests."], "caution": "The crystal's structure or ground state is in some doubt; see the notes after the results.", "values": {"plasma_frequency_eV": 2.37, "rms_fermi_velocity_1e5_m_per_s": 3.32, "resistivity_times_mean_free_path_1e-16_ohm_m2": 30.3, "lowest_plasma_frequency_eV": 2.07, "highest_plasma_frequency_eV": 2.87, "resistivity_times_mean_free_path_along_best_axis_1e-16_ohm_m2": 21.4, "resistivity_times_mean_free_path_along_worst_axis_1e-16_ohm_m2": 38.2}, "structure": {"cell": {"a": 4.065, "c": 10.685}, "sites": [["Th", "2a", 0, 0, 0], ["Mn", "4d", 0, 0.5, 0.25], ["Si", "4e", 0, 0, 0.3836]], "relaxed_in": "r²SCAN", "starting_structure": "a measured one from the Crystallography Open Database"}, "ground_state": {"method": "r²SCAN", "program": "dft", "energy_above_hull_meV_per_atom": 0, "magnetic_order": "antiferromagnetic"}, "notes_on_the_results": {"notes": ["The plasma frequency is 2.07 eV in the ab plane and 2.87 along c, with a root mean square of 2.37.", "The resistivity times λ is 38.2 × 10⁻¹⁶ Ω m² in the ab plane and 21.4 along c, with a harmonic mean of 30.3.", "The remaining notes are on the crystal's structure and ground state.", "Its volume ends 6% larger than in the measured structure from which it began, which is beyond the usual error."]}, "run_times": {"this_property": ["r²SCAN single point with band energies, 3 runs (10 atoms, 588 k-points, spin-polarised): from 10 s (bands at 126 k-points) to 23 s (bands at 320 k-points) on 16 vCPUs, summing to 45 s.", "BoltzTraP2, band interpolation and Boltzmann transport, 2 runs (10 atoms, 12 bands): 5 s (50 irreducible k-points) and 5 s (126 irreducible k-points) on 4 vCPUs (AMD EPYC).", "Together these used 13 vCPU-minutes."]}}